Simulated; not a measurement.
{"formula": "Y2OS2", "space_group": "P2_1/c", "property": "effective masses", "method": {"name": "r²SCAN without spin–orbit coupling or phonons, as the bare bands' conductivity masses, averaged over each edge's carriers at 300 K", "program": "The DFT code and BoltzTraP2 26.3.1", "known_error": "In our tests against HSE06 with spin–orbit coupling, r²SCAN's mean masses were 8% off for the electrons of 12 semiconductors and 13% off for the holes of nine, which were mostly too light."}, "notes": ["A carrier's mass is the harmonic mean over directions.", "The distance to the next band is the least at one k-point, among the states within 0.1 eV of the edge.", "Coordinates of k are in the reciprocal axes of the conventional cell.", "The remaining notes are on the crystal's structure and ground state.", "The gap in r²SCAN is typically 20 to 30% too narrow, by our tests."], "caution": "The crystal's structure or ground state is in some doubt; see the notes after the results.", "values": {"electron_mass_mₑ": 2.5, "electron_masses_by_direction_mₑ": {"along b": 1.4, "at 9° from c": 2.5, "at 9° from the normal to the bc plane": 13}, "electron_density_of_states_mass_mₑ": 5.3, "effective_density_of_conduction_states_at_300_K_per_cm3": 3e+20, "conduction_bottom_at": "near k = (0.43, 0.34, 0)", "distance_to_the_next_conduction_band_eV": 0.0, "hole_mass_mₑ": 1.2, "hole_masses_by_direction_mₑ": {"at 11° from c": 0.55, "at 11° from the normal to the bc plane": 2.8, "along b": 2.9}, "hole_density_of_states_mass_mₑ": 1.4, "effective_density_of_valence_states_at_300_K_per_cm3": 4.3e+19, "valence_top_at": "Γ", "distance_to_the_next_valence_band_eV": 0.11}, "structure": {"cell": {"a": 8.282, "b": 6.888, "c": 6.867, "beta": 99.46}, "sites": [["Y", "4e", 0.0759, 0.1446, 0.322], ["Y", "4e", 0.3611, 0.5543, 0.2499], ["O", "4e", 0.1166, 0.087, 0.6495], ["S", "4e", 0.1801, 0.6334, 0.5759], ["S", "4e", 0.4242, 0.2233, 0.4695]], "relaxed_in": "r²SCAN", "starting_structure": "a measured one from the Crystallography Open Database"}, "ground_state": {"method": "r²SCAN", "program": "dft", "energy_above_hull_meV_per_atom": 11, "magnetic_order": "none"}, "notes_on_the_results": {"notes": ["The remaining notes are on the crystal's structure and ground state.", "Learned potentials relaxed some other structures of this formula and put them higher, and DFT didn't calculate them, so one may still be lower."]}, "run_times": {"this_property": ["r²SCAN single point with band energies, 6 runs (20 atoms, 24 k-points): from 9 s (bands at 44 k-points) to 33 s (bands at 320 k-points) on 16 vCPUs (AMD EPYC), summing to 2.7 min.", "r²SCAN single point with band energies (20 atoms, 24 k-points, bands at 1 k-point): 8 s on 4 vCPUs (AMD EPYC).", "BoltzTraP2, band interpolation and Boltzmann transport (20 atoms, 6 bands, 801 irreducible k-points): 15 s on 4 vCPUs (AMD EPYC).", "Together these used 45 vCPU-minutes."]}}